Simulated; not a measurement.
{"formula": "BaHgP2O7", "space_group": "P-1", "property": "refractive index and optical absorption", "method": {"name": "r²SCAN by independent particles, moved to HSE06's gap, without excitons, local fields, phonons or spin–orbit coupling", "program": "dft", "known_error": "In our tests on 54 crystals with direct gaps over 1.2 eV, it missed the refractive index measured below the gap by 3% on average, while Abbe numbers were about a quarter too high, and absorption near the edge was often only half the measured."}, "notes": ["If p, d or f levels of Hg form a band edge, spin–orbit coupling mixes them, which can brighten a weak or forbidden transition, though not one that parity forbids, and can shrink the spread between polarisations.", "The onsets share the error of HSE06's gap. In our tests on 150 semiconductors to which it gave 1 to 4 eV, HSE06 missed the measured gap by 0.3 eV on average, and was up to about 1 eV too narrow in ionic ones.", "The remaining notes are on the crystal's structure and ground state.", "The gap in r²SCAN is typically 20 to 30% too narrow, by our tests."], "caution": "Some of these results are doubtful; see the notes after them.", "values": {"refractive_index_at_long_wavelengths": 1.75, "electronic_permittivity": 3.05, "refractive_index_at_589_nm": 1.77, "refractive_index_at_589_nm_by_polarisation": {"at 14° from b": 1.75, "at 18° from c": 1.76, "at 25° from a": 1.8}, "birefringence_at_long_wavelengths": 0.044, "birefringence_at_589_nm": 0.05, "abbe_number": 47, "onset_of_direct_absorption_at_1_per_μm_eV": 4.77, "onset_above_band_gap_eV": 0.79, "onset_of_direct_absorption_at_10_per_μm_eV": 5.51, "direct_absorption_at_589_nm_per_μm": 0, "efficiency_of_an_ideal_solar_cell_0.5_μm_thick_by_direct_absorption_percent": 0.0}, "structure": {"cell": {"a": 5.72, "b": 7.177, "c": 7.665, "alpha": 102.32, "beta": 91.25, "gamma": 91.9}, "sites": [["Ba", "2i", 0.2385, 0.2612, 0.4355], ["Hg", "2i", 0.2248, 0.1534, 0.9039], ["P", "2i", 0.2695, 0.7637, 0.2947], ["P", "2i", 0.2722, 0.6658, 0.8964], ["O", "2i", 0.0509, 0.8857, 0.3125], ["O", "2i", 0.08, 0.8053, 0.8767], ["O", "2i", 0.2357, 0.4719, 0.7772], ["O", "2i", 0.2603, 0.6288, 0.0976], ["O", "2i", 0.2702, 0.6352, 0.4268], ["O", "2i", 0.4869, 0.2396, 0.122], ["O", "2i", 0.4867, 0.8963, 0.3134]], "relaxed_in": "r²SCAN", "starting_structure": "a guess, made by putting other elements into another crystal's structure, and relaxing or resizing it with learned potentials"}, "ground_state": {"method": "r²SCAN", "program": "dft", "energy_above_hull_meV_per_atom": 0, "magnetic_order": "none"}, "notes_on_the_results": {"notes": ["Every transition is moved up by 1.16 eV, which makes the least direct gap 4.03 eV, as in HSE06. The band gap in HSE06 is 3.99 eV, and without phonons nothing is absorbed between the two.", "The transition across r²SCAN's least direct gap, at Γ, is forbidden or nearly so: its Kane energy 2|p|²/m is under 0.01 eV. The first transition at that point whose mean Kane energy is 1 eV or more lies 1.86 eV higher.", "Direct absorption that is under 1 per μm, but can still matter in a thick piece, begins at the least direct gap of 4.03 eV.", "Some polarisation reaches 1 per μm at 4.68 eV, and at 5.13 eV all of them do, a spread of 0.45 eV. The first polarisation lies at 18° from b and the last at 11° from c, 76° apart.", "Up to 11 eV, the mean ε₂, smoothed by 0.1 eV, has peaks of 1.5 at 6.3 eV and 2.1 at 9.3 eV.", "Spin–orbit coupling, which is left out, narrows the least direct gap by 0.06 eV, and may move the onsets by as much."]}, "run_times": {"this_property": ["HSE06 single point with band energies (22 atoms, 36 k-points, bands at 6 k-points): 33 s on 16 vCPUs (Intel Xeon).", "r²SCAN single point with independent-particle optics (22 atoms, 54 k-points, 158 bands, k·p interpolation between the k-points): 43 s on 16 vCPUs (Intel Xeon).", "r²SCAN single point with independent-particle optics (22 atoms, 54 k-points, 1 k-point for the optics, 45 empty bands): 24 s on 16 vCPUs (Intel Xeon).", "Together these used 27 vCPU-minutes."]}}